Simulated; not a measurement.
{"layers_of": "NH2", "formula": "H2N", "series": "Only the coverage changes.", "face": "Ni(111)", "about": "Part of a network of reactions for the thermal atomic layer deposition of Ni on itself. The slab was cut from the crystal at rev-vdW-DF2's lattice (a = 3.497 Å), and is 6.1 Å thick, with its lowest 50% of atoms held. It's a magnet in rev-vdW-DF2, with up to 0.7 μB on an atom, and the learned potentials that proposed its structures take no spin. In rev-vdW-DF2's tests of this slab with Cl, CO and an adatom, a finer k-mesh than the energies' moved an energy of adsorption by up to 0.01 eV (0.8%), a wider cell (where the site was the same) by 0.007 eV (0.4%), and more held layers by 0.01 eV (0.6%), where the percentages are of those energies' mean size. r²SCAN+rVV10 makes the clean slab a stronger magnet than rev-vdW-DF2 does (0.81 μB an atom against 0.65), and can stand apart on it: counted from CH₄ and H₂, it puts a C atom 0.48 eV higher, against at most 0.13 on the pure metals without spin.", "method": "Plane-wave PAW DFT in our DFT code. rev-vdW-DF2 made the structures and vibrations, from starts that learned potentials proposed, and r²SCAN+rVV10, optB88-vdW and RPBE are single points on those structures. optB88-vdW is close kin to rev-vdW-DF2, so their agreement shows little. RPBE has no dispersion, so it binds large fragments too weakly, to the slab and to each other. A star marks what is adsorbed. Energies are electronic, with no zero-point energy unless they say so. PET-MAD ran with D3 dispersion. The slab is Ni64, with its lowest 32 atoms held, in a cell of 0.85 nm² by 22.5 Å, with a dipole correction. Its k-mesh is 2×2 shifted for structures and 3×3 shifted for energies, which are extrapolated from a Gaussian smearing of 0.2 eV. Each energy had a search for lower electronic states. rev-vdW-DF2's also tested for a magnet, and the other methods have spin only where it found one. Each layer is the lowest that was found with every copy whole and touching the slab, and with no atom of the slab over about 1.8 Å from its site. It has to repeat with the cell, so an order that doesn't fit is missed. Copies may not come within bonding distance, of about 1.25 single bonds, except by metal, Si or B atoms, or as bare P. Nothing here tests a layer against breaking up, or against a compound of the film.", "known_errors": ["Against 9 binding energies of H, O and small molecules on Ru, Rh and Ir, derived from measurements, the mean absolute error was 0.33 eV (29% of the mean size) in rev-vdW-DF2, 0.49 (43%) in r²SCAN+rVV10, 0.33 (29%) in optB88-vdW and 0.29 (25%) in RPBE. In rev-vdW-DF2, all of them were too strong. RPBE's error is mostly that of NH₃ and two alkanes, which it binds too weakly or not at all. In rev-vdW-DF2, 7 differences between them of over 0.2 eV (0.61 on average) were 25% off, and 100% had the right sign. So rev-vdW-DF2 missed our pass mark (0.2 eV and 25%, with differences under 50% off and 85% right in sign). Trends between faces are barely tested. No measured case had a halogen, a precursor or a large ligand, or was on Mo or a compound.", "Against the 7 densest layers seen in vacuum on Ru and Rh, the mean absolute error was 0.10 of a layer (17% of the mean size) in rev-vdW-DF2, 0.14 (23%) in r²SCAN+rVV10, 0.10 (17%) in optB88-vdW and 0.08 (14%) in RPBE. Ours end where one more molecule binds by under 30 kT, partly at assumed temperatures, and Cl's and Br's were 56% and 31% too dense in rev-vdW-DF2, though slow sticking may limit the measured ones. Against 2 measured falls of binding with coverage on Ru, the mean absolute error was 0.18 eV (41% of the mean size) in rev-vdW-DF2, 0.15 (34%) in r²SCAN+rVV10, 0.18 (40%) in optB88-vdW and 0.07 (16%) in RPBE. So rev-vdW-DF2 met our pass mark (20% in the layers, and 0.2 eV and 50% in the falls). No measured case was of a large ligand, or on Mo or a compound.", "For 42 random fragments and faces, a search twice as long from another seed differed by 0.010 eV a copy on average over 216 counts (4% of their mean change with coverage), and 0.24 at worst, where no atom of the slab had moved by over 0.8 Å. Where one had, it was 0.037 eV a copy on average over 69 counts (11% of their mean change with coverage), and 0.23 at worst.", "In 54 random cases with no spin in the narrower cells, VASP's r²SCAN+rVV10 gave the changes in a copy's mean energy with coverage within 0.011 eV of this program's on average (2.4% of their mean size), and 0.05 eV at worst."], "search": "At each count the learned potential PET-MAD began 80 to 96 relaxations, of ordered and random arrangements and of changes to the lowest. Another learned potential also ranked the lowest, with short anneals. DFT relaxed up to 4 of each count, and a lower one may exist.", "reaction": "NH3(g) → NH2* + 0.5 H2(g)", "how_to_read": "A further copy's energy is the mean for those added since the row before. Structures have z from the clean slab's highest atom. Distances between copies leave out H. Only the last listed copy vibrates, with everything else still, and it needn't be a typical one.", "clean_face_in_rev-vdW-DF2": {"sides_Å": [[9.89, 0.0], [-4.95, 8.57]], "repeats_of_its_smallest_cell": 16, "work_function_eV": 5.33, "highest_atoms_Å": "Ni 1.24 0.71 -2.00; Ni 0.00 2.85 -2.00; Ni -1.23 5.00 -2.00; Ni -2.47 7.14 -2.00; Ni 3.71 0.71 -2.00; Ni 2.48 2.85 -2.00; Ni 1.24 4.99 -2.00; Ni 0.00 7.14 -2.00; Ni 6.18 0.71 -2.00; Ni 4.95 2.85 -2.00; Ni 3.71 4.99 -2.00; Ni 2.48 7.14 -2.00; Ni 8.66 0.71 -2.00; Ni 7.42 2.85 -2.00; Ni 6.18 4.99 -2.00; Ni 4.95 7.14 -2.00; Ni 0.00 0.00 0.00; Ni -1.23 2.14 0.00; Ni -2.47 4.28 0.00; Ni -3.71 6.42 0.00; Ni 2.47 0.00 0.00; Ni 1.24 2.14 0.00; Ni 0.00 4.28 0.00; Ni -1.23 6.42 0.00; Ni 4.95 0.00 0.00; Ni 3.71 2.14 0.00; Ni 2.47 4.28 0.00; Ni 1.24 6.42 0.00; Ni 7.42 0.00 0.00; Ni 6.18 2.14 0.00; Ni 4.95 4.28 0.00; Ni 3.71 6.42 0.00"}, "layers": [{"copies": 1, "per_nm²": 1.2, "each_further_copy_eV": {"rev-vdW-DF2": -0.42, "r²SCAN+rVV10": -0.5, "optB88-vdW": -0.43, "RPBE": 0.13, "range": "0.63 eV, 170% of their mean size (0.08 eV without RPBE)", "signs": "differ, but only by RPBE's"}, "in_rev-vdW-DF2": {"copies_by_their_bonds": {"N to 2 Ni": 1}, "bonds_to_the_slab_Å": {"N–Ni": "1.92"}, "mean_bader_charge_e": -0.33, "work_function_eV": 4.79, "moment_of_the_cell_μB": {"clean": 41.45, "with_it": 41.17}, "largest_move_of_a_slab_atom_Å": 0.13, "the_last_copy's_wavenumbers_cm-1": "141 330 475 571 622 673 1500 3324 3402", "structure_Å": "N 6.19 4.23 1.59; H 6.18 3.39 2.18; H 6.19 5.04 2.21"}}, {"copies": 2, "per_nm²": 2.4, "each_further_copy_eV": {"rev-vdW-DF2": -0.38, "r²SCAN+rVV10": -0.56, "optB88-vdW": -0.4, "RPBE": 0.17, "range": "0.73 eV, 193% of their mean size (0.18 eV without RPBE)", "signs": "differ, but only by RPBE's"}, "mean_of_all_copies_eV": {"rev-vdW-DF2": -0.4, "r²SCAN+rVV10": -0.53, "optB88-vdW": -0.41, "RPBE": 0.15}, "in_rev-vdW-DF2": {"copies_by_their_bonds": {"N to 2 Ni": 2}, "bonds_to_the_slab_Å": {"N–Ni": "1.92"}, "to_the_nearest_other_copy_Å": "4.95", "mean_bader_charge_e": -0.34, "work_function_eV": 4.31, "moment_of_the_cell_μB": {"clean": 41.45, "with_it": 40.92}, "largest_move_of_a_slab_atom_Å": 0.13, "the_last_copy's_wavenumbers_cm-1": "143 333 472 570 623 656 1495 3324 3404", "structure_Å": "N 1.24 8.51 1.59; H 1.24 7.67 2.18; H 1.24 9.32 2.21; N -3.70 8.51 1.59; H -3.70 7.67 2.18; H -3.70 9.32 2.21"}}, {"copies": 3, "per_nm²": 3.5, "each_further_copy_eV": {"rev-vdW-DF2": -0.31, "r²SCAN+rVV10": -0.41, "optB88-vdW": -0.32, "RPBE": 0.23, "range": "0.64 eV, 202% of their mean size (0.10 eV without RPBE)", "signs": "differ, but only by RPBE's"}, "mean_of_all_copies_eV": {"rev-vdW-DF2": -0.37, "r²SCAN+rVV10": -0.49, "optB88-vdW": -0.38, "RPBE": 0.18}, "in_rev-vdW-DF2": {"copies_by_their_bonds": {"N to 2 Ni": 3}, "bonds_to_the_slab_Å": {"N–Ni": "1.92"}, "to_the_nearest_other_copy_Å": "4.49 to 4.50", "mean_bader_charge_e": -0.36, "work_function_eV": 3.89, "moment_of_the_cell_μB": {"clean": 41.45, "with_it": 40.89}, "largest_move_of_a_slab_atom_Å": 0.13, "the_last_copy's_wavenumbers_cm-1": "143 325 469 568 622 640 1490 3318 3402", "structure_Å": "N -3.14 7.52 1.60; H -2.44 7.11 2.22; H -3.88 7.93 2.18; N 1.25 8.50 1.60; H 1.25 9.31 2.22; H 1.27 7.65 2.18; N 3.15 3.24 1.60; H 3.87 3.69 2.18; H 2.45 2.83 2.22"}}, {"copies": 4, "per_nm²": 4.7, "each_further_copy_eV": {"rev-vdW-DF2": -0.2, "r²SCAN+rVV10": -0.47, "optB88-vdW": -0.23, "RPBE": 0.33, "range": "0.80 eV, 260% of their mean size (0.27 eV without RPBE)", "signs": "differ, but only by RPBE's"}, "mean_of_all_copies_eV": {"rev-vdW-DF2": -0.33, "r²SCAN+rVV10": -0.49, "optB88-vdW": -0.35, "RPBE": 0.21}, "in_rev-vdW-DF2": {"copies_by_their_bonds": {"N to 2 Ni": 4}, "bonds_to_the_slab_Å": {"N–Ni": "1.92 to 1.93"}, "to_the_nearest_other_copy_Å": "4.48", "mean_bader_charge_e": -0.37, "work_function_eV": 3.52, "moment_of_the_cell_μB": {"clean": 41.45, "with_it": 40.7}, "largest_move_of_a_slab_atom_Å": 0.13, "the_last_copy's_wavenumbers_cm-1": "142 322 464 566 617 629 1485 3316 3399", "structure_Å": "N 1.24 8.51 1.60; H 1.24 7.67 2.19; H 1.23 9.33 2.22; N -1.24 4.22 1.60; H -1.23 3.38 2.18; H -1.24 5.04 2.23; N 3.14 3.24 1.60; H 3.87 3.66 2.19; H 2.43 2.83 2.22; N -4.28 7.52 1.60; H -4.99 7.12 2.22; H -3.55 7.94 2.19"}}, {"copies": 6, "per_nm²": 7.1, "each_further_copy_eV": {"rev-vdW-DF2": -0.15, "r²SCAN+rVV10": -0.44, "optB88-vdW": -0.17, "RPBE": 0.47, "range": "0.91 eV, 296% of their mean size (0.29 eV without RPBE)", "signs": "differ, but only by RPBE's"}, "mean_of_all_copies_eV": {"rev-vdW-DF2": -0.27, "r²SCAN+rVV10": -0.47, "optB88-vdW": -0.29, "RPBE": 0.3}, "in_rev-vdW-DF2": {"copies_by_their_bonds": {"N to 2 Ni": 6}, "bonds_to_the_slab_Å": {"N–Ni": "1.93 to 1.96"}, "to_the_nearest_other_copy_Å": "3.27 to 3.33", "mean_bader_charge_e": -0.41, "work_function_eV": 3.23, "moment_of_the_cell_μB": {"clean": 41.45, "with_it": 41.7}, "largest_move_of_a_slab_atom_Å": 0.15, "the_last_copy's_wavenumbers_cm-1": "185 312 439 604 628 639 1459 3298 3398", "structure_Å": "N 3.05 1.12 1.60; H 2.36 1.57 2.20; H 3.80 0.73 2.19; N 0.66 5.29 1.60; H -0.09 5.69 2.18; H 1.35 4.84 2.20; N 9.32 1.12 1.60; H 10.01 1.59 2.19; H 8.61 0.69 2.21; N 4.34 5.32 1.61; H 5.06 5.76 2.19; H 3.64 4.88 2.21; N -2.45 6.36 1.59; H -2.48 5.50 2.15; H -2.45 7.18 2.21; N 1.24 8.57 1.60; H 1.24 7.74 2.19; H 1.27 9.42 2.18"}}, {"copies": 7, "per_nm²": 8.3, "each_further_copy_eV": {"rev-vdW-DF2": -0.18, "r²SCAN+rVV10": -0.56, "optB88-vdW": -0.18, "RPBE": 0.52, "range": "1.08 eV, 300% of their mean size (0.38 eV without RPBE)", "signs": "differ, but only by RPBE's"}, "mean_of_all_copies_eV": {"rev-vdW-DF2": -0.26, "r²SCAN+rVV10": -0.48, "optB88-vdW": -0.27, "RPBE": 0.33}, "in_rev-vdW-DF2": {"copies_by_their_bonds": {"N to 2 Ni": 7}, "bonds_to_the_slab_Å": {"N–Ni": "1.93 to 1.96"}, "to_the_nearest_other_copy_Å": "3.24 to 3.27", "mean_bader_charge_e": -0.42, "work_function_eV": 3.19, "moment_of_the_cell_μB": {"clean": 41.45, "with_it": 42.42}, "largest_move_of_a_slab_atom_Å": 0.11, "the_last_copy's_wavenumbers_cm-1": "218 312 439 611 641 667 1445 3298 3397", "structure_Å": "N 7.43 2.06 1.58; H 7.40 1.21 2.15; H 7.41 2.89 2.19; N 0.63 1.08 1.59; H -0.10 1.50 2.17; H 1.35 0.66 2.18; N 4.93 6.43 1.60; H 4.87 5.59 2.17; H 4.91 7.27 2.19; N 3.74 -0.03 1.60; H 3.75 -0.87 2.19; H 3.80 0.81 2.19; N 4.33 3.22 1.59; H 3.59 3.63 2.17; H 5.06 2.80 2.19; N 1.24 4.33 1.59; H 1.24 3.49 2.18; H 1.26 5.17 2.17; N -1.86 5.35 1.59; H -2.60 5.77 2.16; H -1.14 4.93 2.18"}}, {"copies": 8, "per_nm²": 9.4, "each_further_copy_eV": {"rev-vdW-DF2": -0.11, "r²SCAN+rVV10": -0.48, "optB88-vdW": -0.13, "RPBE": 0.56, "range": "1.04 eV, 325% of their mean size (0.37 eV without RPBE)", "signs": "differ, but only by RPBE's"}, "mean_of_all_copies_eV": {"rev-vdW-DF2": -0.24, "r²SCAN+rVV10": -0.48, "optB88-vdW": -0.25, "RPBE": 0.36}, "in_rev-vdW-DF2": {"copies_by_their_bonds": {"N to 2 Ni": 8}, "bonds_to_the_slab_Å": {"N–Ni": "1.96"}, "to_the_nearest_other_copy_Å": "3.26", "mean_bader_charge_e": -0.42, "work_function_eV": 3.12, "moment_of_the_cell_μB": {"clean": 41.45, "with_it": 42.97}, "largest_move_of_a_slab_atom_Å": 0.07, "the_last_copy's_wavenumbers_cm-1": "221 310 436 599 639 665 1441 3300 3401", "structure_Å": "N 5.57 5.35 1.59; H 4.83 5.76 2.17; H 6.30 4.94 2.18; N 1.86 3.21 1.59; H 1.12 3.62 2.17; H 2.59 2.80 2.18; N 8.04 1.07 1.59; H 7.30 1.48 2.16; H 8.77 0.66 2.18; N 4.96 2.13 1.59; H 4.94 1.28 2.17; H 4.96 2.97 2.18; N 2.48 6.41 1.59; H 2.47 5.57 2.17; H 2.49 7.25 2.18; N -1.23 4.27 1.59; H -1.24 3.42 2.16; H -1.22 5.11 2.18; N -3.70 8.55 1.59; H -3.72 7.70 2.16; H -3.69 9.39 2.18; N -0.61 7.50 1.59; H -1.35 7.91 2.17; H 0.12 7.08 2.18"}}, {"copies": 9, "per_nm²": 10.6, "each_further_copy_eV": {"rev-vdW-DF2": 1.76, "r²SCAN+rVV10": 1.7, "optB88-vdW": 1.69, "RPBE": 2.44, "range": "0.75 eV, 40% of their mean size (0.07 eV without RPBE)", "signs": "agree"}, "mean_of_all_copies_eV": {"rev-vdW-DF2": -0.02, "r²SCAN+rVV10": -0.24, "optB88-vdW": -0.04, "RPBE": 0.59}, "in_rev-vdW-DF2": {"copies_by_their_bonds": {"N to 2 Ni": 9}, "bonds_to_the_slab_Å": {"N–Ni": "1.87 to 2.03"}, "to_the_nearest_other_copy_Å": "2.72 to 3.11", "mean_bader_charge_e": -0.41, "work_function_eV": 2.97, "moment_of_the_cell_μB": {"clean": 41.45, "with_it": 42.72}, "largest_move_of_a_slab_atom_Å": 0.44, "the_last_copy's_wavenumbers_cm-1": "204 353 401 570 595 691 1468 3274 3361", "structure_Å": "N 0.06 2.16 1.59; H 0.11 1.33 2.18; H 0.00 3.00 2.18; N 6.86 2.83 1.68; H 6.13 3.11 2.34; H 7.60 2.33 2.18; N 1.37 8.52 1.64; H 1.29 7.66 2.19; H 1.27 9.35 2.23; N -1.47 5.47 1.67; H -2.18 5.85 2.31; H -0.66 5.21 2.23; N 4.22 7.71 1.57; H 5.00 7.49 2.19; H 3.51 8.26 2.06; N -1.52 8.55 1.64; H -1.49 9.39 2.21; H -1.45 7.71 2.22; N 5.50 5.31 1.58; H 4.72 5.72 2.10; H 6.14 4.86 2.23; N 3.24 3.02 1.68; H 3.91 3.51 2.27; H 2.47 2.65 2.25; N 1.78 5.54 1.68; H 2.53 6.00 2.21; H 1.21 5.01 2.34"}}, {"copies": 12, "per_nm²": 14.2, "each_further_copy_eV": {"rev-vdW-DF2": 1.35, "r²SCAN+rVV10": 1.35, "optB88-vdW": 1.36, "RPBE": 2.18, "range": "0.83 eV, 53% of their mean size (0.01 eV without RPBE)", "signs": "agree"}, "mean_of_all_copies_eV": {"rev-vdW-DF2": 0.32, "r²SCAN+rVV10": 0.16, "optB88-vdW": 0.31, "RPBE": 0.99}, "in_rev-vdW-DF2": {"copies_by_their_bonds": {"N to 2 Ni": 8, "N to 1 Ni": 4}, "bonds_to_the_slab_Å": {"N–Ni": "1.89 to 1.97"}, "to_the_nearest_other_copy_Å": "2.67 to 2.69", "mean_bader_charge_e": -0.36, "work_function_eV": 3.61, "moment_of_the_cell_μB": {"clean": 41.45, "with_it": 39.84}, "largest_move_of_a_slab_atom_Å": 0.25, "the_last_copy_is_bonded": "N to 1 Ni", "the_last_copy's_wavenumbers_cm-1": "279 315 389 434 671 710 1496 3349 3427", "structure_Å": "N 7.20 0.13 2.11; H 6.24 0.20 2.45; H 7.68 0.93 2.53; N -0.23 1.81 1.50; H -0.19 0.93 2.01; H -0.19 2.65 2.13; N 4.72 4.40 2.11; H 4.27 3.59 2.53; H 4.18 5.20 2.45; N 6.96 3.02 1.54; H 6.29 3.48 2.18; H 7.76 2.63 2.04; N -0.46 7.30 1.54; H -1.13 7.76 2.18; H 0.34 6.91 2.04; N 4.50 1.43 1.50; H 5.29 1.84 2.01; H 3.79 0.98 2.13; N -0.22 4.41 2.11; H -1.18 4.48 2.45; H 0.26 5.21 2.53; N 2.10 3.17 1.54; H 1.37 3.52 2.18; H 2.84 2.67 2.04; N 4.57 7.45 1.54; H 5.31 6.95 2.04; H 3.84 7.80 2.18; N 2.24 6.10 1.50; H 2.28 6.93 2.13; H 2.29 5.21 2.01; N -2.92 5.72 1.50; H -3.63 5.26 2.13; H -2.13 6.12 2.01; N -2.69 8.69 2.11; H -3.15 7.87 2.53; H -3.23 9.49 2.45"}}], "denser_layers": "With 13 copies DFT's relaxations left no such layer: two copies came within bonding distance (5 starts). So the last row is where the search ended, and a real layer may saturate before or after it.", "unevenness": "In rev-vdW-DF2 these counts lie above patches of a thinner and a denser layer: 9 (0.31 eV a cell). Either the copies gather into islands, or the cell or the search missed a lower arrangement.", "lower_structures": ["In rev-vdW-DF2, with 12 in the cell, a start in which two copies came within bonding distance ended 1.15 eV a cell lower, so that layer is at best metastable."], "whether_the_methods_agree_on_further_copies": {"margin_eV": 0.05, "on_each_member's_sign": {"agree": 2, "disagree": 7}, "on_each_pair's_order": {"agree": 21, "disagree": 5, "too_close_to_tell": 10}}, "doubts": ["Some of these results are doubtful; see the notes after them."], "notes_on_the_results": {"doubts": ["The layer of 12 changes the cell's moment by -1.6 μB in rev-vdW-DF2, but by +0.4 in r²SCAN+rVV10, so their magnetic states may differ."]}, "run_times": ["a search for a fragment's layers with the learned potential PET-MAD (112 atoms): 3,082 s on 16 vCPUs (AMD EPYC).", "anneals by molecular dynamics, and relaxations with a learned potential, and not DFT, 10 runs (67 to 103 atoms): 79 to 148 s each on one shared H100.", "relaxations with a learned potential, and not DFT, 10 runs (67 to 103 atoms): 1 to 3 s each on one shared H100.", "rev-vdW-DF2 relaxation of a slab in our DFT code, 41 runs (64 to 103 atoms): 78 to 1,200 s each on 16 vCPUs (AMD EPYC, Intel Xeon).", "rev-vdW-DF2 single point on a slab in our DFT code, with a search for lower electronic states, 11 runs (64 to 100 atoms): 131 to 262 s each on 16 vCPUs (AMD EPYC, Intel Xeon).", "r²SCAN+rVV10 single point on a slab in our DFT code, with a search for lower electronic states, 10 runs (64 to 100 atoms): 322 to 1,611 s each on 16 vCPUs (AMD EPYC, Intel Xeon).", "optB88-vdW single point on a slab in our DFT code, with a search for lower electronic states, 10 runs (64 to 100 atoms): 152 to 440 s each on 16 vCPUs (AMD EPYC, Intel Xeon).", "RPBE single point on a slab in our DFT code, with a search for lower electronic states, 10 runs (64 to 100 atoms): 105 to 486 s each on 16 vCPUs (AMD EPYC, Intel Xeon).", "rev-vdW-DF2 force constants of an adsorbate by finite differences in our DFT code, 9 runs (67 to 100 atoms): 322 to 1,304 s each on 16 vCPUs (AMD EPYC, Intel Xeon)."]}